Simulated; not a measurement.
{"formula": "Ag7Zn5", "space_group": "C2/m", "property": "plasma frequency and Fermi velocity", "method": {"name": "r²SCAN", "program": "The DFT code and BoltzTraP2 26.3.1", "known_error": "In our tests on 28 metals, its plasma frequencies missed the measured ones by 13% in the median and were mostly too high, most of all in the magnets Fe and FeSn, at 1.7 and 2.6 times the measured."}, "notes": ["BoltzTraP2 interpolated the bands from 14582 irreducible k-points. The sums over the Fermi surface are at 300 K, without spin–orbit coupling. The plasma frequency is Drude's, unscreened. All electrons are taken to have one mean free path λ, which isn't calculated. Correlations that make electrons heavier are left out."], "values": {"plasma_frequency_eV": 7.32, "rms_fermi_velocity_1e5_m_per_s": 11.6, "resistivity_times_mean_free_path_1e-16_ohm_m2": 11.1, "lowest_plasma_frequency_eV": 6.95, "highest_plasma_frequency_eV": 7.58, "resistivity_times_mean_free_path_along_best_axis_1e-16_ohm_m2": 10.3, "resistivity_times_mean_free_path_along_worst_axis_1e-16_ohm_m2": 12.6}, "structure": {"cell": {"a": 13.953, "b": 2.953, "c": 10.933, "beta": 122.2}, "sites": [["Ag", "2a", 0, 0, 0], ["Ag", "4i", 0.1035, 0, 0.747], ["Ag", "4i", 0.1755, 0, 0.5319], ["Ag", "4i", 0.4227, 0, 0.7346], ["Zn", "2d", 0, 0.5, 0.5], ["Zn", "4i", 0.221, 0, 0.2203], ["Zn", "4i", 0.3371, 0, 0.0134]], "relaxed_in": "r²SCAN", "starting_structure": "a calculated one from the Alexandria database"}, "ground_state": {"method": "r²SCAN", "program": "dft", "energy_above_hull_meV_per_atom": 21, "magnetic_order": "none"}, "notes_on_the_results": {"notes": ["The plasma frequency is 7.58 eV at 15° from c, 7.42 along b and 6.95 at 15° from the normal to the bc plane, with a root mean square of 7.32. On their own k-mesh, these sums have 0.24 states per eV and atom at the Fermi level.", "The resistivity times λ is 10.3 × 10⁻¹⁶ Ω m² along b, 10.8 at 15° from c and 12.6 at 15° from the normal to the bc plane, with a harmonic mean of 11.1."]}, "run_times": {"this_property": ["r²SCAN single point with band energies, 40 runs (12 atoms, 300 k-points): from 16 s (bands at 767 k-points) to 40 s (bands at 768 k-points) on 16 vCPUs (AMD EPYC), summing to 18 min.", "BoltzTraP2, band interpolation and Boltzmann transport, 4 runs (12 atoms, 6 bands): from 12 s (111 irreducible k-points) to 35 s (2,378 irreducible k-points) on 4 vCPUs (Intel Xeon), summing to 77 s.", "BoltzTraP2, band interpolation and Boltzmann transport, 2 runs (12 atoms, 6 bands): 1.9 min (6,860 irreducible k-points) and 12 min (14,582 irreducible k-points) on 32 vCPUs (Intel Xeon).", "Together these used 12 vCPU-hours."]}}